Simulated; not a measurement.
{"subject": "A step of wet etching: the Ge–Si bond of GeH₂(SiH₃)–SiH₃, attacked in water by peracetic acid, as an oxidant, with 3 further water molecules", "context": "The cluster is a free molecule that stands for one site of SiGe, with no lattice to hold it. The etchant is met in mixtures of HF, H₂O₂ and acetic acid. Clusters and etchants are crossed systematically, so this needn't be a workable etch, and one step's rate isn't a film's etch rate.", "cluster_smiles": "[SiH3][GeH2:1][SiH3:2]", "etchant_smiles": "[OH:3][O:4]C(C)=O", "numbered_atoms": "1 is the centre, 2 leaves it, and 3 or an atom like it attacks, and parts from 4. Protons on N, O, S and halogens are free to move, so the names are of the starting forms.", "total_charge": 0, "method": {"search": "A learned potential (OrbMol-v2), with a correction for the solvent that we fitted to DFT, searched at random for the complexes, intermediates and saddles, with protons passing directly or by way of the other molecules. It kept only paths on which the named etchant breaks the named bond, though a water may bind the centre too, and which leave the cluster's other bonds whole. So an attack by another of the molecules, on another bond or on a capping group may be faster. Most of that search ran on a quicker network that we taught to copy the potential, which then refined the lowest. All structures are closed shells, so no path by way of radicals, or of the solid's own electrons and holes, was searched.", "structures_and_vibrations": "B3LYP-D4 in PySCF, in a C-PCM continuum of water with SMD's radii (but at least 2 Å for metals), then converged the lowest candidates, followed each saddle downhill to both its ends by relaxations in short steps, and gave the vibrations, by differences of its forces. Its basis is def2-SVP on H to F, and def2-TZVP on heavier atoms without the main groups' f functions, with diffuse functions on N, chalcogens and halogens. Every structure, vibration and energy here is from DFT or beyond. ", "energies": "Final energies are single points by PySCF, in the def2-TZVPD basis with density fitting, in SMD's continuum of water at 25 °C, with SMD18's radii for Br and I and at least 2 Å for each metal. Elements past Kr have def2's scalar-relativistic core potentials, and there is no other relativity, no spin–orbit coupling and no counterpoise correction. The second continuum is C-PCM, with 1.2 times the van der Waals radii (1.32 Å for H, and at least 2.4 Å for metals) and no surface tensions. The values in a vacuum are on the same structures. There most ions with two or more negative charges don't bind their last electrons, which only the basis holds in. CCSD(T) is a composite estimate of its basis limit in a vacuum, with ωB97M-V's solvation energy added: Hartree–Fock in quadruple zeta, MP2's correlation extrapolated from triple and quadruple zeta (both by PySCF), and Psi4's DLPNO-CCSD(T) less its local MP2 in triple zeta, with its normal cut-offs, but for a tight one on pairs and looser ones on triples. The bases are jun-cc-pV(n+d)Z for H, B to F and Al to Cl, cc-pwCVnZ for the d block, and aug-cc-pwCVnZ less its highest diffuse shell for the heavier p block, with core potentials from Cu on. The d block's outer cores and the heavier p block's d shells are correlated, and other cores are frozen. On 14 small reactions of ours, the local approximation was 0.014 eV (0.6% of their mean size) from canonical CCSD(T) on average, and at most 0.04 eV (3%), and bound every complex a little too weakly.", "charges_and_bond_orders": "Charges, Wiberg's bond orders (both in intrinsic atomic orbitals) and frontier levels are ωB97M-V's in SMD. Atoms are numbered by their lines in that point's own structure, and angles are in degrees.", "free_energies": "A free energy adds to each method's energy the zero-point and thermal terms of a rigid rotor and harmonic oscillator, with Grimme's free-rotor entropy for soft modes, at 1 mol/L. Each state is the lowest arrangement that was found for it, with no symmetry number or entropy of conformers, so values are for one bond. Changes of conformer and of hydrogen bonds, the moves of protons away from an intermediate's centre or within the reactants' and products' complexes, and a metal's uptake of water are all taken to be fast.", "barriers_and_rates": "The barrier is the largest rise in free energy along the path, from the separate reactants, their complex, or any intermediate that is reached before that rise's top. B3LYP-D4, with estimated thermal terms, judges which minima off the path are so reached. But where such a minimum seemed deep enough to raise the barrier, and its way in lay within about 30 kJ/mol of that top, ωB97M-V at 25 °C settles it for all methods. Every method's barrier is along the path that is lowest by ωB97M-V, which needn't be its own lowest. Rates are Eyring's, with no tunnelling or recrossing. The continuum is that of pure water at 25 °C at every temperature, which is a rough stand-in for a hot or concentrated bath, and its own entropy is counted in the energy. Bringing molecules together costs a gas's entropy here, so a barrier from the separate reactants probably grows too fast with temperature, by roughly 15 kJ/mol in 100 K, and these rates give no reliable activation energy."}, "known_errors": "These calculations missed their check against measurements, in every method. On 31 measured rates of molecules in water, ωB97M-V's barriers are 13 kJ/mol (17%) off on average, which is over a hundredfold in rate. It orders 49 of 53 clearly different pairs of molecules' rates rightly, but its differences are about as far off as the measured ones are large. Against 19 etch rates of Si, Ge and their compounds, each taken as one site's barrier, it's 27 kJ/mol (30%) off, and orders only 16 of 21 clear pairs rightly, so it doesn't predict selectivities. Its 22 activation energies are 30 kJ/mol (51%) too low on average. No molecule tested an oxidation, fluoride's attack on Si, or any bond of Si or Ge but Si–O, and nothing tested HfO₂, ZrO₂, a low-k film or any III–V compound but AlN. For bonds of Ge, ωB97M-V rightly makes SiGe slower than Si in TMAH, but with a barrier 40 kJ/mol (46%) too high. That of Ge in H₂O₂ is 57 (83%) too high, which wrongly makes it slower than Si there, though it really etches far faster. In our oxidations by peroxides, ωB97M-V is on average 14 kJ/mol (about 12% of the barrier) above CCSD(T) at 100 highest saddles whose O–O is over 1.7 Å, by up to 49, but on average level with it at 292 shorter ones. So a barrier with a long O–O is probably too high, and its choice between two mechanisms with unlike O–O lengths is unreliable. The products' complex is the lowest oxidised form that was found, which may lie further steps beyond the last saddle. In our own tests, three new searches in place of the one, with an earlier and less thorough way of following them up, moved 102 barriers by 4 kJ/mol (6%) on average, 13 of them by over 10, and by at most 26. Converging and vibrating the structures again in a triple-zeta basis on every atom moved 21 smaller cases' barriers by 1.2 kJ/mol (1.4%) on average, and by at most 4. The forces leave out the grid's response. Adding it, on a finer grid, moved 34 structures' free energies by 0.3 kJ/mol on average (0.4% of a typical barrier), and by at most 3.", "separate_reactants": {"about": "The zero of every level is the cluster alone at 1 mol/L, and the etchant together with its waters at 1 mol/L, each in the continuum.", "cluster": {"centre": "Ge2", "centre's_charge": 0.05, "centre's_neighbours": [{"atoms": "Ge2–Si3", "group": "SiH₃, which leaves", "length_ang": 2.391, "bond_order": 1.0, "charge": 0.44}, {"atoms": "Ge2–Si1", "group": "SiH₃", "length_ang": 2.391, "bond_order": 1.0, "charge": 0.44, "angle_from_the_leaving_atom": 111}, {"atoms": "Ge2–H7", "group": "H", "length_ang": 1.545, "bond_order": 0.97, "charge": -0.07, "angle_from_the_leaving_atom": 109}, {"atoms": "Ge2–H8", "group": "H", "length_ang": 1.545, "bond_order": 0.97, "charge": -0.07, "angle_from_the_leaving_atom": 109}], "highest_filled_eV": -9.633, "lowest_empty_eV": 1.108}, "etchant_with_its_waters": {"molecules": "C₂H₄O₃ + 3 H₂O", "highest_filled_eV": -11.032}}, "mechanism": "oxidation in one step", "lowest_path_found": [{"point": "the reactants' complex", "molecules": "C₂H₄O₃ + GeSi₂H₈ + 3 H₂O", "free_energy_at_25_C_kJ_per_mol": {"ωB97M-V": 23.0, "PBE0-D3(BJ)": 22.5, "r²SCAN-D4": 24.2, "LC-ωPBE-D3(BJ)": 21.1, "CCSD(T)": 26.4, "ωB97M-V in C-PCM": 35.8}, "energy_without_thermal_terms_by_ωB97M-V_kJ_per_mol": -29.5, "centre": "Ge2", "centre's_charge": 0.04, "centre's_neighbours": [{"atoms": "Ge2–Si3", "group": "SiH₃, which leaves", "length_ang": 2.391, "bond_order": 1.0, "charge": 0.44}, {"atoms": "Ge2–Si1", "group": "SiH₃", "length_ang": 2.39, "bond_order": 1.0, "charge": 0.43, "angle_from_the_leaving_atom": 111}, {"atoms": "Ge2–H15", "group": "H", "length_ang": 1.546, "bond_order": 0.97, "charge": -0.07, "angle_from_the_leaving_atom": 109}, {"atoms": "Ge2–H16", "group": "H", "length_ang": 1.539, "bond_order": 0.96, "charge": -0.07, "angle_from_the_leaving_atom": 109}]}, {"point": "saddle 1", "what": "Between the two ends of its descents, Ge2–O4 forms, Si3–O4 forms, Ge2–Si3 breaks, O4–O5 breaks, H20 moves from O11 to O5 and H29 moves from O4 to O11.", "unstable_mode_per_cm": "481i", "that_mode_mostly_changes": ["O4–O5", "Ge2–O4", "Si3–O4"], "free_energy_at_25_C_kJ_per_mol": {"ωB97M-V": 112.9, "PBE0-D3(BJ)": 98.6, "r²SCAN-D4": 70.9, "LC-ωPBE-D3(BJ)": 129.2, "CCSD(T)": 114.5, "ωB97M-V in C-PCM": 125.3}, "energy_without_thermal_terms_by_ωB97M-V_kJ_per_mol": 61.3, "centre": "Ge2", "centre's_charge": 0.01, "centre's_neighbours": [{"atoms": "Ge2–Si3", "group": "SiH₃(O), which leaves", "length_ang": 2.492, "bond_order": 0.74, "charge": 0.66}, {"atoms": "Ge2–Si1", "group": "SiH₃", "length_ang": 2.396, "bond_order": 1.0, "charge": 0.42, "angle_from_the_leaving_atom": 105}, {"atoms": "Ge2–O4", "group": "O(O)(Si)", "length_ang": 2.661, "bond_order": 0.14, "charge": -0.54, "hydrogen_bonds_accepted": 1, "angle_from_the_leaving_atom": 41}, {"atoms": "Ge2–H15", "group": "H", "length_ang": 1.549, "bond_order": 0.95, "charge": -0.09, "angle_from_the_leaving_atom": 126}, {"atoms": "Ge2–H16", "group": "H", "length_ang": 1.555, "bond_order": 0.95, "charge": -0.09, "angle_from_the_leaving_atom": 105}], "other_changing_bonds": [{"atoms": "Si3–O4", "length_ang": 1.829, "bond_order": 0.42}, {"atoms": "O4–O5", "length_ang": 1.602, "bond_order": 0.78}]}, {"point": "the products' complex", "molecules": "GeSi₂H₈O + C₂H₄O₂ + 3 H₂O", "free_energy_at_25_C_kJ_per_mol": {"ωB97M-V": -400.9, "PBE0-D3(BJ)": -381.0, "r²SCAN-D4": -386.1, "LC-ωPBE-D3(BJ)": -395.4, "CCSD(T)": -402.1, "ωB97M-V in C-PCM": -389.5}, "energy_without_thermal_terms_by_ωB97M-V_kJ_per_mol": -461.3, "centre": "Ge2", "centre's_charge": 0.63, "centre's_neighbours": [{"atoms": "Ge2–Si3", "group": "SiH₃(O), which leaves", "length_ang": 3.168, "bond_order": 0, "charge": 1.01}, {"atoms": "Ge2–Si1", "group": "SiH₃", "length_ang": 2.396, "bond_order": 0.97, "charge": 0.43}, {"atoms": "Ge2–O4", "group": "O(Si)", "length_ang": 1.859, "bond_order": 0.66, "charge": -0.95, "hydrogen_bonds_accepted": 2}, {"atoms": "Ge2–H15", "group": "H", "length_ang": 1.535, "bond_order": 0.95, "charge": -0.08}, {"atoms": "Ge2–H16", "group": "H", "length_ang": 1.542, "bond_order": 0.94, "charge": -0.08}], "imaginary_modes_counted_as_real_per_cm": ["26i"]}], "barrier": {"at_25_C_kJ_per_mol": {"ωB97M-V": 112.9, "PBE0-D3(BJ)": 98.6, "r²SCAN-D4": 70.9, "LC-ωPBE-D3(BJ)": 129.2, "CCSD(T)": 114.5, "ωB97M-V in C-PCM": 125.3}, "range_over_the_methods_kJ_per_mol": 58.3, "that_range_as_percent_of_ωB97M-V's_barrier": 52, "by_ωB97M-V_it_runs": "from the separate reactants to saddle 1", "its_parts_by_ωB97M-V_kJ_per_mol": {"energy_in_a_vacuum": 107.0, "the_continuum": -45.8, "zero_point_energy": -0.5, "thermal_enthalpy": -1.2, "minus_T_times_entropy": 53.4}, "the_same_rise_by_the_structures'_B3LYP-D4_kJ_per_mol": 104.7}, "rates": [{"celsius": 25, "barrier_by_ωB97M-V_kJ_per_mol": 112.9, "log10_of_the_rate_per_second_with_1_mol_per_L_of_etchant": {"ωB97M-V": -7.0, "PBE0-D3(BJ)": -4.5, "r²SCAN-D4": 0.4, "LC-ωPBE-D3(BJ)": -9.8, "CCSD(T)": -7.3, "ωB97M-V in C-PCM": -9.2}, "log10_of_the_dilute_rate_constant_from_the_separate_reactants_by_ωB97M-V_L_per_mol_s": -7.0}, {"celsius": 80, "barrier_by_ωB97M-V_kJ_per_mol": 123.3, "log10_of_the_rate_per_second_with_1_mol_per_L_of_etchant": {"ωB97M-V": -5.4, "PBE0-D3(BJ)": -3.2, "r²SCAN-D4": 0.8, "LC-ωPBE-D3(BJ)": -7.8, "CCSD(T)": -5.6, "ωB97M-V in C-PCM": -7.2}}], "net_reaction": {"about": "That bond's reaction with the neutral reagent, between separate molecules in the continuum with no explicit water, each at 1 mol/L but for water, which is pure. The path's own products may differ from these, as by taking up water. Against eight measured equilibria, ωB97M-V's net reactions are 28 kJ/mol (109%) too favourable for the four in which HF replaces a borate's OH, and 6 (47%) off on average for the rest.", "smiles": "CC(=O)OO + [SiH3][GeH2][SiH3] >> CC(=O)O + [SiH3][O][GeH2][SiH3]", "free_energy_at_25_C_kJ_per_mol": {"ωB97M-V": -421.8, "PBE0-D3(BJ)": -398.1, "r²SCAN-D4": -401.6, "LC-ωPBE-D3(BJ)": -416.1, "CCSD(T)": -425.1, "ωB97M-V in C-PCM": -417.9}, "energy_without_thermal_terms_by_ωB97M-V_kJ_per_mol": -427.6}, "other_saddles_or_held_points": {"about": "These are the structures' own B3LYP-D4 energies, with no thermal terms, above the reactants' complex. None is on the paths above.", "list": [{"between": ["the reactants' complex", "an intermediate with the bond whole"], "is_a_saddle": true, "energy_kJ_per_mol": 94.0, "changing_bonds_ang": ["Si–O 1.94", "O–H 4.01", "O–H 1.13", "O–H 1.30"]}]}, "starts_in_the_search": 7141, "series": ["Ge–SiH₃, with H or SiH₃ on the centre, in which what changes is the number of SiH₃ groups on the centre", "Ge(SiH₃)–SiH₃, with H or OH on the centre, in which what changes is the number of OH groups on the centre", "Ge(SiH₃)–SiH₃, with H or F on the centre, in which what changes is the number of F groups on the centre", "MH₂ with two M′H₃ groups, one of which leaves, in which what changes is the elements M and M′", "GeH₂(SiH₃)–SiH₃ with each etchant"], "structures_ang": {"the separate cluster": ["Si -1.481 -1.152 -0.720", "Ge -0.502 0.791 0.270", "Si 1.864 0.550 0.514", "H -1.223 -2.344 0.131", "H -2.951 -0.991 -0.875", "H -0.888 -1.396 -2.061", "H -0.806 2.025 -0.609", "H -1.141 1.042 1.655", "H 2.465 1.764 1.126", "H 2.170 -0.618 1.382", "H 2.494 0.328 -0.813"], "the reactants' complex": ["Si 2.025 1.494 0.564", "Ge 1.681 -0.579 -0.576", "Si 2.470 -0.457 -2.829", "O -3.040 -0.576 0.607", "O -2.606 -0.131 -0.681", "C -1.865 0.996 -0.635", "C -1.496 1.442 -2.016", "O -1.559 1.560 0.397", "O -1.542 -2.687 0.966", "O -1.229 0.654 3.026", "O 0.159 -1.689 2.823", "H 3.487 1.743 0.678", "H 1.447 1.475 1.931", "H 1.424 2.616 -0.201", "H 2.440 -1.698 0.173", "H 0.191 -0.966 -0.585", "H 3.927 -0.160 -2.853", "H 1.760 0.624 -3.561", "H 2.240 -1.739 -3.547", "H -2.465 -1.405 0.737", "H -1.829 0.732 -2.782", "H -0.404 1.562 -2.059", "H -1.956 2.427 -2.193", "H -1.046 -2.845 0.148", "H -0.861 -2.379 1.623", "H -1.426 0.924 2.103", "H -0.687 1.375 3.381", "H 1.032 -1.508 2.442", "H -0.272 -0.802 2.918"], "saddle 1": ["Si -0.521 2.000 3.294", "Ge -1.700 1.131 1.398", "Si -1.391 -1.339 1.524", "O -0.467 -0.797 0.040", "O 0.306 -1.987 -0.703", "C 1.607 -1.796 -0.761", "C 2.325 -2.962 -1.393", "O 2.193 -0.795 -0.356", "O 1.593 1.825 -0.651", "O 0.099 1.929 -2.658", "O -1.545 0.103 -2.240", "H -0.928 3.389 3.646", "H 0.941 2.015 3.016", "H -0.748 1.145 4.490", "H -1.341 2.025 0.185", "H -3.217 1.355 1.651", "H -2.241 -2.329 0.795", "H -0.190 -1.966 2.158", "H -2.249 -1.258 2.800", "H -1.455 -0.617 -2.883", "H 3.060 -3.345 -0.669", "H 1.639 -3.765 -1.689", "H 2.874 -2.592 -2.273", "H 1.105 2.172 0.113", "H 1.734 0.863 -0.460", "H -0.367 2.784 -2.670", "H 0.730 1.915 -1.808", "H -0.623 1.161 -2.523", "H -1.225 -0.267 -1.370"], "the products' complex": ["Si -1.775 -2.411 -1.000", "Ge -0.546 -1.949 1.004", "Si 2.567 -2.349 0.573", "O 1.171 -1.460 0.487", "O -1.262 1.636 -0.871", "C -1.684 2.053 0.208", "C -3.106 2.491 0.417", "O -0.937 2.145 1.289", "O 1.489 1.262 1.211", "O 2.790 1.941 -1.145", "O 0.846 0.134 -1.862", "H -2.249 -1.156 -1.626", "H -2.940 -3.261 -0.645", "H -0.891 -3.145 -1.939", "H -1.027 -0.748 1.829", "H -0.327 -3.185 1.900", "H 2.408 -3.637 -0.148", "H 3.636 -1.543 -0.061", "H 2.918 -2.631 1.988", "H 1.405 0.303 1.018", "H -3.644 2.525 -0.537", "H -3.130 3.475 0.909", "H -3.598 1.772 1.093", "H 2.002 1.614 0.445", "H 2.577 2.814 -1.509", "H 2.138 1.322 -1.559", "H 0.019 1.800 1.161", "H 1.044 -0.485 -1.130", "H 0.108 0.674 -1.500"]}, "run_times": ["search by a learned potential (OrbMol-v2) plus a model of solvation (29 atoms): 875 s on 32 vCPUs (AMD EPYC).", "convergence of saddles, with the descents to their ends, by B3LYP-D4 in C-PCM water, in PySCF, 3 runs (29 atoms): 1,244 to 4,236 s each on 8 vCPUs (AMD EPYC, Intel Xeon).", "relaxation of the lowest candidates by B3LYP-D4 in C-PCM water, in PySCF, 2 runs (29 atoms): 428 to 514 s each on 8 vCPUs (AMD EPYC).", "vibrations by B3LYP-D4 in C-PCM water, in PySCF, 3 runs (29 atoms): 620 to 630 s each on 32 vCPUs (AMD EPYC).", "search by a learned potential (OrbMol-v2) plus a model of solvation, 3 runs (11 to 18 atoms): 19 to 634 s each on 16 vCPUs (AMD EPYC).", "relaxation of the lowest candidates by B3LYP-D4 in C-PCM water, in PySCF, 5 runs (8 to 18 atoms): 24 to 246 s each on 4 vCPUs (AMD EPYC).", "vibrations by B3LYP-D4 in C-PCM water, in PySCF, 4 runs (8 to 12 atoms): 50 to 196 s each on 4 vCPUs (AMD EPYC).", "vibrations by B3LYP-D4 in C-PCM water, in PySCF (18 atoms): 214 s on 16 vCPUs (AMD EPYC).", "search by a learned potential (OrbMol-v2) plus a model of solvation, 2 runs (8 to 9 atoms): 22 to 279 s each on 4 vCPUs (AMD EPYC).", "def2-TZVPD single points in PySCF, in four functionals in SMD water, and in ωB97M-V also in C-PCM and a vacuum, 3 runs (29 atoms): 524 to 775 s each on 8 vCPUs (AMD EPYC, Intel Xeon).", "def2-TZVPD single points in PySCF, in four functionals in SMD water, and in ωB97M-V also in C-PCM and a vacuum, 5 runs (8 to 18 atoms): 44 to 325 s each on 4 vCPUs (AMD EPYC, Intel Xeon)."]}